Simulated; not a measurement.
{"formula": "RuRhZnSb", "space_group": "F-43m", "property": "optical response and colour of a metal", "method": {"name": "r²SCAN", "program": "dft", "known_error": "In our tests on 21 metals, its reflectance near 633 nm missed the measured one by 4 percentage points in the median, but by 19 to 28 in copper, TiN and AuAl₂, and in an earlier test by 38 in VN."}, "notes": ["The spectrum is that of independent particles, without local fields or spin–orbit coupling. The free electrons' damping isn't calculated, but taken as 0.1 eV. The transitions between bands are smeared by 0.1 eV, and their lifetimes, which would smooth peaks and dips, are left out.", "A reflectance is a flat surface's at normal incidence, and the colour is that of its mirror reflection in daylight. They and ε are means over polarisations. The film is free-standing and has that mean ε, and the sunlight is AM1.5G. The sphere is far smaller than the wavelength, and a value for a range is a mean over photon energy. The dip is the lowest clear local minimum from 390 to 750 nm, and its place is only rough.", "The lowest plasmon is taken as the first energy at which ε₁ rises through zero with an ε₂ under 2, or under 5 if that zero is sharp. The strongest peak of energy loss can lie far higher. Over 8 eV ε₁ often grazes zero, so the plasmon can be many eV wide, and another zero could have counted. Its energy hasn't been tested against measurement."], "values": {"unscreened_plasma_energy_of_free_electrons_eV": 4.42, "lowest_plasmon_eV": 18.02, "interband_onset_eV": null, "reflectance_percent": {"450 nm": 41, "550 nm": 57, "633 nm": 55, "650 nm": 54}, "permittivity_at_633_nm": {"ε1": 4.1, "ε2": 25}, "dip_in_reflectance": {"wavelength_nm": 460, "reflectance_percent": 41}, "interband_ε2": {"0.5 eV": 31, "0.75 eV": 30, "1 eV": 26, "1.25 eV": 23, "1.5 eV": 20, "2 eV": 24, "3 eV": 14, "5 eV": 5.7}, "colour_CIELAB": {"L*": 79, "a*": -6, "b*": 13, "C*": 14}, "sunlight_absorbed_by_an_opaque_piece_percent": 46, "daylight_through_a_10_nm_film_percent": 22, "absorption_of_a_small_sphere_in_water_um2_per_um3": {"400 to 700 nm": 15, "700 to 1350 nm": 5.7}, "mean_interband_ε2_from_800_to_2500_nm": 26}, "structure": {"cell": {"a": 6.21}, "sites": [["Ru", "4a", 0, 0, 0], ["Rh", "4b", 0.5, 0.5, 0.5], ["Zn", "4c", 0.25, 0.25, 0.25], ["Sb", "4d", 0.75, 0.75, 0.75]], "relaxed_in": "r²SCAN", "starting_structure": "a calculated one from the Alexandria database"}, "ground_state": {"method": "r²SCAN", "program": "dft", "energy_above_hull_meV_per_atom": 99, "magnetic_order": "none"}, "notes_on_the_results": {"notes": ["The mean ε₁ first rises through zero at 1.09 eV, but with an ε₂ of 25 that is too damped to count as a plasmon. The lowest zero that is sharp, or has little loss, is the plasmon at 18.02 eV.", "Up to 8 eV, the mean ε₂ of the transitions between bands has 5 peaks, of which the lowest in energy and the most prominent are 39 at 0.4 eV, 24 at 2.0 eV, 12 at 6.4 eV and 15 at 7.6 eV. It is already over 1 at 0.3 eV, the lowest energy that is looked at, so no onset is given. A clear window, in which it stays under 1 just above the plasmon, is looked for only where the plasmon lies under 5 eV.", "Between 0.5 and 5 eV, a small sphere of it in water absorbs with its most prominent peak at 4.56 eV, where its cross-section for each volume is 49 μm² per μm³ and ε is 1.2 + 6.6i. The sphere's plasmon needs ε₁ near −3.5 and a small ε₂."]}, "run_times": {"this_property": ["r²SCAN single point with independent-particle optics (4 atoms, 1,024 k-points, 60 bands, k·p interpolation between the k-points): 23 s on 4 vCPUs (AMD EPYC)."]}}